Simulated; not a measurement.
{"formula": "Y4CoIn", "space_group": "C2/c", "property": "orbital make-up of the electronic states", "method": {"name": "r²SCAN, with Löwdin's projections of the states", "program": "our DFT code", "known_error": "In our tests on 61 crystals, our DFT code and VASP agreed within 0.05 eV on a centre and 1 point on a share nine times in ten, but another choice of orbitals often changes a share by 10 to 60% of itself, and typically moves a centre by 0.1 eV, or by 0.3 for an early metal's d and 0.7 for a metal's p."}, "notes": ["Our DFT code projects the states on free atoms' orbitals, made orthogonal by Löwdin's method, and our own script averages over energy, so counts and shares are approximate.", "A shell's centre is the mean energy of the middle 80% of its filled states, over all its element's atoms, and its marks are the means around their 10% and 90% points. Its count includes its share of the bonds, so a formally empty shell has one too.", "Energies are from the Fermi level, and states are counted down to −12 eV, or −17 for Y 4d, In 5s and In 5p. A shell may have gaps between its marks, so its centre is a mean and needn't be a level. Weight in a distant band can pull a mark far out, and the centre too.", "Densities of states are of both spins, and are converged to about 5%, except beside narrow peaks and in dips. Those at the Fermi level are averaged over about 0.1 eV, so beside a steep edge they take in its tail.", "The rest of the states lies in shells that aren't named, such as most elements' outer s, or in no orbital, as between the atoms. Most metals' empty p shells aren't projected on, so their neighbours' counts and shares take in part of that weight.", "The d shell of Y is wide enough to take in part of the neighbours' states, so its weight in the filled states and at the Fermi level can be too high.", "These states are calculated without spin–orbit coupling, which would split In 5p.", "The remaining notes are on the crystal's structure and ground state.", "r²SCAN puts the magnetic metals Cr, Fe and Co too low in energy beside many of their compounds, so one that has been made can seem unstable, most of all where that element is among its competing phases.", "r²SCAN can give a metal moments that are too large, or that the real one lacks, and can choose the wrong order."], "caution": "The crystal's structure or ground state is in some doubt; see the notes after the results.", "values": {"filled_shells": {"Y 4d": {"electrons_per_atom": 2.0, "centre_eV": -1.43, "lower_mark_eV": -3.5, "upper_mark_eV": -0.3}, "Co 3d": {"electrons_per_atom": 7.9, "centre_eV": -1.92, "lower_mark_eV": -2.7, "upper_mark_eV": -1.0}, "In 5s": {"electrons_per_atom": 1.2, "centre_eV": -5.67, "lower_mark_eV": -6.3, "upper_mark_eV": -3.5}, "In 5p": {"electrons_per_atom": 2.6, "centre_eV": -1.61, "lower_mark_eV": -3.1, "upper_mark_eV": -0.5}}, "states_at_the_fermi_level_per_eV_per_atom": 0.75, "mean_states_per_eV_per_atom_in_ranges_from_the_fermi_level": {"−1.5 to 0 eV": 1.04, "−0.3 to 0 eV": 0.71, "0 to 0.3 eV": 0.67, "0 to 1.5 eV": 1.12}, "shares_at_the_fermi_level_percent": {"Y 4d": 67, "In 5p": 10, "Co 3d": 8, "the rest": 14}, "states_at_the_fermi_level_per_eV_per_atom_of_its_element": {"Y 4d": 0.75, "Co 3d": 0.37, "In 5s": 0.019, "In 5p": 0.46}}, "structure": {"cell": {"a": 8.674, "b": 12.85, "c": 6.187, "beta": 107.49}, "sites": [["Y", "8f", 0.1068, 0.1664, 0.0461], ["Y", "8f", 0.2193, 0.4217, 0.3951], ["Co", "4e", 0, 0.0011, 0.25], ["In", "4e", 0, 0.6256, 0.25]], "relaxed_in": "r²SCAN", "starting_structure": "a guess, made by putting other elements into a known structure and scaling its cell"}, "ground_state": {"method": "r²SCAN", "program": "our DFT code", "energy_above_hull_meV_per_atom": 68, "magnetic_order": "antiferromagnetic"}, "notes_on_the_results": {"notes": ["Within 1.5 eV of the Fermi level the density of states, per eV and atom and averaged over about 0.1 eV, is highest (1.50) at −1.20 eV. It stays above half of that from −2.98 to −0.23 eV, which reaches beyond those 1.5 eV. Within 1.5 eV of the Fermi level it is lowest (0.64) at +0.15 eV.", "The remaining notes are on the crystal's structure and ground state.", "The crystal's relaxation moved far from the starting structure.", "Another structure of this formula, one built by analogy with a form of Y₄IrIn, in space group F-43m, lies 28 meV per atom below the crystal."]}, "run_times": {"this_property": ["Our DFT code, r²SCAN single point with density of states (24 atoms, 90 k-points, 440-point k-mesh for the density of states, spin-polarised): 11 min on 16 vCPUs (Intel Xeon)."]}}